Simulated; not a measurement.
{"fragment": "COOH", "formula": "CHO2", "covered_by": "PF3*, 3 in the cell, or 2.9 a nm²", "face": "Ru(0001)", "about": "Part of a network of reactions for the thermal atomic layer deposition of Ru on itself. The slab was cut from the crystal at rev-vdW-DF2's lattice (a = 2.711, c = 4.276 Å), and is 6.4 Å thick, with its lowest 50% of atoms held. In rev-vdW-DF2's tests of this slab with Cl, CO and an adatom, a finer k-mesh than the energies' moved an energy of adsorption by up to 0.01 eV (0.5%), a wider cell (where the site was the same) by 0.01 eV (0.6%), and more held layers by 0.07 eV (3.3%), where the percentages are of those energies' mean size.", "method": "Plane-wave PAW DFT in our DFT code. rev-vdW-DF2 made the structures and vibrations, from starts that learned potentials proposed, and r²SCAN+rVV10, optB88-vdW and RPBE are single points on those structures. optB88-vdW is close kin to rev-vdW-DF2, so their agreement shows little. RPBE has no dispersion, so it binds large fragments too weakly, to the slab and to each other. A star marks what is adsorbed. Energies are electronic, with no zero-point energy unless they say so. PET-MAD ran with D3 dispersion. The slab is Ru64, with its lowest 32 atoms held, in a cell of 1.02 nm² by 22.5 Å, with a dipole correction. Its k-mesh is 2×2 shifted for structures and 3×3 shifted for energies, which are extrapolated from a Gaussian smearing of 0.2 eV. Each energy had a search for lower electronic states. rev-vdW-DF2's also tested for a magnet, and the other methods have spin only where it found one. In a bond or a structure the slab's atoms are marked (s) and the layer's (l), and z is from the slab's highest atom under the layer alone. Atoms count as bonded within 1.22 times the sum of their covalent radii plus 0.1 Å, and hollows of different stacking aren't told apart. Wavenumbers are with the slab held still, so by the reduced mass the stretch of a bond to one of its atoms is too low, by up to about half where that atom is much the lighter. The layer is held still too, so the stretch of a heavy atom's bond to one of its light atoms can be several times too low. The layer's copies are spectators, and whatever the equation names is added to them. Every structure has that same count, which stay whole on the slab but are arranged anew, and its energy is taken against the layer alone, as its own search arranged it, which needn't be the lowest way. What is added can squeeze the spectators into the rest of a small cell, which can cost more than on a wide face at this coverage. Only a metal atom that is added, bare or in a complex, may bond to spectators, and not if one of its ligands is their like. Any other bond to one counts as another species, and so as another step. Whether such a layer would form, or last at a process's temperature, isn't tested here.", "the_layer_alone_in_rev-vdW-DF2": {"copies_by_their_bonds": {"P to 1 Ru": 3}}, "known_errors": ["Against 9 binding energies of H, O and small molecules on Ru, Rh and Ir, derived from measurements, the mean absolute error was 0.33 eV (29% of the mean size) in rev-vdW-DF2, 0.49 (43%) in r²SCAN+rVV10, 0.33 (29%) in optB88-vdW and 0.29 (25%) in RPBE. In rev-vdW-DF2, all of them were too strong. RPBE's error is mostly that of NH₃ and two alkanes, which it binds too weakly or not at all. In rev-vdW-DF2, 7 differences between them of over 0.2 eV (0.61 on average) were 25% off, and 100% had the right sign. So rev-vdW-DF2 missed our pass mark (0.2 eV and 25%, with differences under 50% off and 85% right in sign). Trends between faces are barely tested. No measured case had a halogen, a precursor or a large ligand, or was on Mo or a compound.", "That check is of clean faces. Among spectators only two values were checked, water's binding among O on Ru and CO's barrier to burning among O on Rh (with 0.44 of a layer, against the measured 0.5), and the mean absolute error was 0.18 eV (20% of the mean size) in rev-vdW-DF2, 0.33 (37%) in r²SCAN+rVV10, 0.18 (21%) in optB88-vdW and 0.27 (30%) in RPBE. These are too few for a pass.", "A lower arrangement may exist. A fragment that is no step's reactant has seldom had such a start.", "Of 161 random states and tops on covered faces, a search twice as long from another seed found one lower by over 0.1 eV for 29 (18%), by 1.12 eV at most, and only a higher one for 25. It found one for 1 of the 2 that had none.", "In 14 random cases with no spin in the narrower cells, VASP's r²SCAN+rVV10 gave the saddles' heights over their two ends within 0.008 eV of this program's on average (1.0% of their mean size), and 0.04 eV at worst."], "search": "The learned potential PET-MAD relaxed 72 starts, and then 32 changes to the lowest. Some were set aside, as a spectator broke up (1 start). Another learned potential relaxed the lowest again. DFT relaxed 5 of the proposed structures.", "reaction": "2 H2O(g) + CH4(g) → COOH* + 3.5 H2(g)", "its_energy_eV": {"covered": {"rev-vdW-DF2": 0.98, "r²SCAN+rVV10": 1.06, "optB88-vdW": 0.89, "RPBE": 1.98, "range": "1.09 eV, 89% of their mean size (0.17 eV without RPBE)", "signs": "agree"}, "clean": {"rev-vdW-DF2": 1.01, "r²SCAN+rVV10": 1.11, "optB88-vdW": 0.96, "RPBE": 1.88}}, "rise_from_the_clean_face_eV": {"rev-vdW-DF2": -0.03, "r²SCAN+rVV10": -0.04, "optB88-vdW": -0.06, "RPBE": 0.11, "range": "0.17 eV, of values near zero (0.03 eV without RPBE)", "signs": "differ, but only by RPBE's"}, "in_rev-vdW-DF2": {"bonded": "O to 1 Ru; C to 1 Ru", "bonded_on_the_clean_face": "O to 1 Ru; C to 1 Ru", "bonds_to_the_slab_Å": {"O1–Ru(s)": [2.14], "C2–Ru(s)": [2.04]}, "own_bonds_Å": {"O1–C2": 1.27, "C2–O3": 1.33, "O3–H4": 0.98}, "bader_charge_e": -0.36, "bader_charges_e": {"O1": -1.08, "C2": 1.2, "O3": -1.07, "H4": 0.59}, "work_function_eV": {"the_layer_alone": 5.68, "with_it": 5.69}, "wavenumbers_cm-1": "58 135 156 254 348 461 599 702 1123 1220 1410 3569", "to_the_nearest_spectators_Å": ["H4–F(l) 2.37", "O1–P(l) 3.30", "O1–F(l) 3.66"], "structure_Å": "O1 0.00 0.00 1.96; C2 0.61 -1.11 1.83; O3 1.02 -1.66 2.97; H4 1.50 -2.48 2.77; Ru(s) -0.44 0.47 -0.09; Ru(s) 0.88 -1.87 -0.05; F(l) 3.51 -3.73 2.94; P(l) -3.26 0.39 2.20; F(l) 3.12 1.59 3.01"}, "run_times": ["a search for a fragment's layers with the learned potential PET-MAD (96 atoms): 1,696 s on 16 vCPUs (AMD EPYC).", "anneals by molecular dynamics, and relaxations with a learned potential, and not DFT (76 atoms): 89 s on one shared H100.", "relaxations with a learned potential, and not DFT, 2 runs (76 to 80 atoms): 2 s each on one shared H100.", "rev-vdW-DF2 relaxation of a slab in our DFT code, 9 runs (76 to 80 atoms): 71 to 152 s each on 16 vCPUs (AMD EPYC, Intel Xeon).", "rev-vdW-DF2 single point on a slab in our DFT code, with a search for lower electronic states, 3 runs (76 to 80 atoms): 54 to 381 s each on 16 vCPUs (AMD EPYC, Intel Xeon).", "a search for a fragment's poses with the learned potential PET-MAD (68 atoms): 152 s on 16 vCPUs (AMD EPYC).", "a search for a fragment's poses among spectators with the learned potential PET-MAD (80 atoms): 400 s on 16 vCPUs (AMD EPYC).", "r²SCAN+rVV10 single point on a slab in our DFT code, with a search for lower electronic states, 2 runs (76 to 80 atoms): 126 to 151 s each on 16 vCPUs (AMD EPYC).", "optB88-vdW single point on a slab in our DFT code, with a search for lower electronic states, 2 runs (76 to 80 atoms): 47 to 58 s each on 16 vCPUs (AMD EPYC).", "RPBE single point on a slab in our DFT code, with a search for lower electronic states, 2 runs (76 to 80 atoms): 32 to 101 s each on 16 vCPUs (AMD EPYC, Intel Xeon).", "rev-vdW-DF2 force constants of an adsorbate by finite differences in our DFT code (80 atoms): 443 s on 16 vCPUs (Intel Xeon)."]}